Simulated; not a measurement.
{"formula": "RhPt6Cu", "space_group": "P4/mmm", "property": "relaxed structure and formation energy", "method": {"name": "r²SCAN", "program": "dft", "known_error": "On alloys and other crystals with few anions or none in our tests, it missed measured formation enthalpies by 0.05 eV per atom and volumes by 1.5% on average. Its competing phases and elements may have used any of our builds. Put on one zero, their energies agreed within 0.13 meV per atom in nine of ten, but about one magnetic run in fifty ended in another state."}, "notes": ["A learned potential took the relaxation's first steps, and DFT finished it. No distortion of lower symmetry was looked for, except any that an order of spins or orbitals brings, so the crystal may be unstable against one.", "The values with spin–orbit coupling rest on a further run, with no atom moved and the spins started along c. All the others leave it out.", "The hull is built from a list of measured and predicted phases of these elements, in the same method. Most of those were relaxed by a learned potential and then loosely by DFT, which in a few left the potential's cell as it was.", "In our tests the cohesive energies of 22 transition metals missed by 0.4 eV per atom on average, and a compound carries its elements' errors in proportion.", "The states at the Fermi level are averaged over about 0.1 eV.", "A label such as Pt1 counts that element's sites, in the structure's order.", "The formation energy is relative to fcc Rh, fcc Pt and fcc Cu.", "Our list of phases has no other structure of this formula, so none was compared.", "The magnetic orders were compared without spin–orbit coupling, which is strong on Rh, and can change which is lowest.", "r²SCAN can give a metal moments that are too large, or that the real one lacks, and can choose the wrong order."], "values": {"formation_energy_eV_per_atom": -0.08, "energy_above_hull_meV_per_atom": 4, "cohesive_energy_eV_per_atom": 5.51, "band_gap_eV": 0.0, "states_at_fermi_level_per_eV_per_atom": 0.97, "unenhanced_sommerfeld_coefficient_mJ_per_K2_per_mol_of_atoms": 2.29, "density_g_per_cm3": 18.86, "volume_Å3_per_atom": 14.71, "magnetic_order": "ferromagnetic", "kind_of_order_is_decided_in_this_method": true, "net_moment_μB_per_formula_unit": 2.44, "formation_energy_with_spin_orbit_eV_per_atom": -0.074, "band_gap_with_spin_orbit_eV": 0.0, "states_at_fermi_level_with_spin_orbit_per_eV_per_atom": 0.95, "dimensions_of_bonding": 3, "is_polar": false, "nearest_neighbours_Å": {"Pt–Cu": 2.73, "Pt–Pt": 2.73, "Rh–Pt": 2.75}, "neighbours": {"Rh": "12 Pt (4 at 2.75 and 8 at 2.77 Å) [cuboctahedron]", "Pt1": "4 Rh at 2.75 Å and 8 Pt at 2.77 Å [cuboctahedron]", "Pt2": "8 Pt at 2.73 Å and 4 Cu at 2.75 Å [cuboctahedron]", "Pt3": "8 Pt (2 at 2.73, 4 at 2.75 and 2 at 2.77 Å), 2 Cu at 2.73 Å and 2 Rh at 2.77 Å [cuboctahedron]", "Cu": "12 Pt (8 at 2.73 and 4 at 2.75 Å) [cuboctahedron]"}, "shortest_distances_of_other_pairs_Å": {"Rh–Cu": 3.88, "Rh–Rh": 3.9, "Cu–Cu": 3.9}, "lowest_mixture_of_other_formulas": [{"formula": "Pt3Cu", "space_group": "Cmmm", "share_of_atoms": 0.375, "formation_energy_eV_per_atom": -0.141, "structure_is_from": "Alexandria"}, {"formula": "RhPt2", "space_group": "Immm", "share_of_atoms": 0.375, "formation_energy_eV_per_atom": -0.028, "structure_is_from": "Alexandria"}, {"formula": "Pt7Cu", "space_group": "Fm-3m", "share_of_atoms": 0.25, "formation_energy_eV_per_atom": -0.082, "structure_is_from": "the Materials Project"}], "energy_above_that_mixture_meV_per_atom": 4}, "structure": {"cell": {"a": 3.895, "c": 7.756}, "sites": [["Rh", "1a", 0, 0, 0], ["Pt", "1c", 0.5, 0.5, 0], ["Pt", "1d", 0.5, 0.5, 0.5], ["Pt", "4i", 0, 0.5, 0.2537], ["Cu", "1b", 0, 0, 0.5]], "relaxed_in": "r²SCAN", "before_relaxation": {"source": "a calculated one from the Alexandria database", "space_group": "P4/mmm", "cell": {"a": 3.93, "c": 7.837}, "sites": [["Rh", "1a", 0, 0, 0], ["Pt", "1c", 0.5, 0.5, 0], ["Pt", "1d", 0.5, 0.5, 0.5], ["Pt", "4i", 0, 0.5, 0.2537], ["Cu", "1b", 0, 0, 0.5]]}}, "run_times": {"relaxation_and_ground_state": ["The learned potential PET-MAD, first guess at the structure, which DFT may not use (8 atoms): 15 s on 4 vCPUs (AMD EPYC).", "r²SCAN single point, 11 runs: from 10 s (8 atoms, 72 k-points, spin-polarised) to 35 s (16 atoms, 196 k-points, spin-polarised, light settings) on 4 vCPUs (AMD EPYC), summing to 3.8 min.", "r²SCAN single point, 5 runs (spin-polarised): from 12 s (16 atoms, 150 k-points, light settings) to 70 s (32 atoms, 196 k-points) on 16 vCPUs (AMD EPYC), summing to 2.4 min.", "r²SCAN relaxation, 2 runs (8 atoms, spin-polarised, 4 steps): 6 s (300 k-points) and 17 s (810 k-points) on 16 vCPUs (AMD EPYC).", "r²SCAN single point with band energies (8 atoms, 784 k-points, bands at 175 k-points, spin-polarised): 19 s on 16 vCPUs (AMD EPYC).", "r²SCAN single point with density of states (8 atoms, 144 k-points, 1,152-point k-mesh for the density of states, spin-polarised): 26 s on 4 vCPUs (AMD EPYC).", "r²SCAN+SOC single point with density of states (8 atoms, 144 k-points, 1,152-point k-mesh for the density of states): 25 s on 16 vCPUs (AMD EPYC).", "Together these used 74 vCPU-minutes."]}}